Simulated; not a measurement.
{"formula": "YScCoRu", "space_group": "F-43m", "property": "magnetic ordering temperature, exchange couplings and magnons", "method": {"name": "r²SCAN linear response, with a classical Monte Carlo", "program": "The DFT code and UppASD 6.0.2"}, "notes": ["The spins are turned slightly, with all the electrons free to relax, and the energy is mapped on E = −Σ J e·e over pairs of unit vectors, so a positive J favours parallel spins.", "The model leaves out anisotropy, which can hold a collinear order against a small gain.", "The Curie–Weiss temperature is much rougher than an ordering temperature, and can have the wrong sign where couplings compete.", "A coupling's neighbours are the number of such pairs that an atom of its first site has, on average.", "The remaining notes are on the crystal's structure and ground state.", "r²SCAN puts the magnetic metals Cr, Fe and Co too low in energy beside many of their compounds, so one that has been made can seem unstable, most of all where that element is among its competing phases.", "r²SCAN can give a metal moments that are too large, or that the real one lacks, and can choose the wrong order."], "caution": "Some of these results are doubtful; see the notes after them.", "values": {"neel_temperature_K": null, "mean_field_temperature_K": null, "curie_weiss_temperature_K": -385, "model_keeps_the_order": false, "magnon_bandwidth_meV": null, "mean_spins_with_what_they_induce_μB": {"Co": 0.79}, "chief_couplings": [{"pair": "Co–Co", "distance_Å": 4.66, "neighbours": 6, "spins": "parallel", "J_meV": -1.3}, {"pair": "Co–Co", "distance_Å": 4.66, "neighbours": 6, "spins": "opposed", "J_meV": 1.3}, {"pair": "Co–Co", "distance_Å": 6.59, "neighbours": 6, "spins": "opposed", "J_meV": -14.3}, {"pair": "Co–Co", "distance_Å": 8.07, "neighbours": 6, "spins": "parallel", "J_meV": -1.2}, {"pair": "Co–Co", "distance_Å": 8.07, "neighbours": 12, "spins": "opposed", "J_meV": -0.7}, {"pair": "Co–Co", "distance_Å": 8.07, "neighbours": 6, "spins": "parallel", "J_meV": 0.0}, {"pair": "Co–Co", "distance_Å": 9.31, "neighbours": 12, "spins": "parallel", "J_meV": -0.7}, {"pair": "Co–Co", "distance_Å": 13.17, "neighbours": 6, "spins": "parallel", "J_meV": -3.7}, {"pair": "Co–Co", "distance_Å": 13.97, "neighbours": 12, "spins": "parallel", "J_meV": 1.5}, {"pair": "Co–Co", "distance_Å": 13.97, "neighbours": 24, "spins": "75% opposed", "J_meV": 0.1}]}, "structure": {"cell": {"a": 6.586}, "sites": [["Y", "4a", 0, 0, 0], ["Sc", "4b", 0.5, 0.5, 0.5], ["Co", "4c", 0.25, 0.25, 0.25], ["Ru", "4d", 0.75, 0.75, 0.75]], "relaxed_in": "r²SCAN", "starting_structure": "a calculated one from the Alexandria database"}, "ground_state": {"method": "r²SCAN", "program": "dft", "energy_above_hull_meV_per_atom": 91, "magnetic_order": "antiferromagnetic"}, "notes_on_the_results": {"notes": ["In this calculation it is a metal.", "All of one atom's couplings add up to: Co +48.4 meV. In such a sum each counts as positive where it favours this order. The model fades them out between 12 and 24 Å, and each sum is of the faded ones, though the chief couplings are given whole. Pairs that the crystal's symmetry relates have different couplings in this order, which no Heisenberg model on a rigid lattice would give. The couplings are therefore averaged, and then add up to: Co +39.6 meV. In the model, parallel spins lie 69 meV per spin above this order, with the structure held.", "Cooled in UppASD, the model ends in a spiral or canted state, 9.7 meV per spin below this order. That gain is 32.8% of the cooled state's energy. In that state the Co–Co pairs at 6.59 Å that are opposed in this order have a mean cosine of −0.60, and the Co–Co pairs at 13.17 Å that are parallel in this order have a mean cosine of −0.20. That is for the averaged couplings. With those that were calculated, a small turn lowers this order's energy markedly, so a canted state or another order may lie lower.", "In a classical Monte Carlo (UppASD) the cooled state orders at 98 K, against 224 K in mean field. Since that state isn't the collinear order that was calculated, neither of its temperatures is given as a value. Couplings from small turns may not hold so far from the calculated order, so they suggest only that turning some spins would lower it. Moments this small change their size as they turn, which the model leaves out, so the temperatures may be wrong by a factor of two or more.", "The response is on a k-mesh of 784 points, with a smearing of 0.1 eV.", "A metal's distant couplings converge slowly. In our test on 142 metals of up to 16 atoms, by the force theorem, a k-mesh 1.5 times as fine, with the couplings faded out by 36 Å, changed the mean-field temperature by a median 1%. It changed those stiffnesses and magnon speeds that we would give as values by a median 3%, and one in ten by over 14%, and it reversed the order's stability against small turns in 9 of the metals."]}, "run_times": {"this_property": ["r²SCAN single point (8 atoms, 108 k-points, spin-polarised, light settings): 5 s on 4 vCPUs (AMD EPYC).", "r²SCAN single point with exchange couplings (8 atoms, 784 k-points, spin-polarised): 13 min on 16 vCPUs (Intel Xeon).", "UppASD, classical Heisenberg Monte Carlo temperature scan with the model's ground state (2 spins and 790 couplings per cell, supercells of some thousands of spins): 19 min on 2 vCPUs (AMD EPYC).", "Together these used 4.2 vCPU-hours."]}}